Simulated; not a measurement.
{"film": "amorphous In–Ga–Zn oxide (In:Ga:Zn = 2:1:2)", "defect": "two H in an oxygen vacancy", "method": "Plane-wave PAW DFT in VASP 6.6.1, with the potentials In_d, Ga_d_GW, Zn, O and H, at 450 eV, in a periodic amorphous cell of about 72 metal atoms, made self-consistent at the one k-point (¼, ¼, ¼). Each run begins with a rough one in PBEsol, which in a charged cell gives a BRMIX warning, as it starts from neutral atoms. Every run is a single point at a structure that r²SCAN relaxed in our DFT code, in a cell that a learned potential had quenched. A defect's structure is a minimum from a search about one site. It needn't be the lowest there, nor its charge the stable one. The cell has one defect for about 100 O, and a uniform background cancels any charge. Its O are matched to the perfect film's by the least movement, which also names any vacant site, and a distance from the defect is from the nearest of that site and its H. r²SCAN and LAK are meta-GGAs, and HSE06 is a screened hybrid. A quadrupole coupling, as NMR sees it, is C_Q = eQV_zz/h, where V_zz is the largest principal value in size of the electric field gradient at the nucleus, with the atoms at rest and no spin. η is that tensor's asymmetry, from 0 to 1, and near 1 the sign of C_Q means little. Q is 2.85783 for ²H, −25.58 for ¹⁷O, 772 for ¹¹⁵In, 107 for ⁷¹Ga and 122 for ⁶⁷Zn, in mb (Pyykkö, Mol. Phys. 116, 1328, 2018), the last good to 8%. The cores are frozen, so their polarisation is left out. The atoms described are any H, any hydroxyl's O, the nearest metal to any H on metal and, where electrons are trapped, the nearby metal or pair of metals whose spheres gain most s electrons in r²SCAN. Beside an H, those must also match the metals that hold the electrons in our DFT code. If that leaves no O or no metal, the most changed one is added, which is that within 4 Å whose 1s level the defect moves most, up or down. In, Ga and Zn count as bonded to O within 2.65, 2.35 and 2.5 Å, and to H within 2.45, 2.2 and 2.25, and H to O within 1.3.", "film's_making": "The film is modelled by 7 cubic, periodic and stoichiometric cells of 161 atoms, with no surface and no hydrogen of their own. A learned potential cooled each from a melt, at 10 K/ps from 1,900 to 700 K, at no pressure. 1 more of this film's cells was dropped for beginning to crystallise. r²SCAN relaxed the cells to zero pressure, though a cube keeps a shear stress of about 1 GPa, and aged them: it put a vacancy (neutral, and +2) or a proton at each O, or a hydride beside each metal atom, relaxed, undid that and relaxed again, and kept any form that was over 0.04 eV lower with no O–O or metal–metal bond. A wider search can still find lower ones. A sputtered or ALD film isn't made so, and its structure may differ.", "known_errors": "Against PySCF's r²SCAN with all electrons in 11 small molecules, the gradients at In, Ga and Zn were on average 10 to 12% too small with the usual potentials, and 2 to 4% with semicore ones, which free the next s and p shells. With either they were about 4% too small at O, and 3% too large at H. In four cells of amorphous InGaZnO₄, semicore potentials raised In's by 10%, Ga's by 9% and Zn's by 4%. No value here is corrected for that. In five defects' cells with the usual potentials, a cutoff of 600 eV or four k-points moved an element's in r²SCAN by under 1% on average. No larger cell was tried, and no second code has repeated a film.", "lab_check": "Against seven measured couplings of Zn, Ga and O in crystalline oxides and hydroxides, r²SCAN's median miss was 20%, which misses our bar of 15%, LAK's 20% and HSE06's 18%. r²SCAN's were 20 to 26% too small at three Ga, 43% at the one Zn, and up to 17% too large at three O. With semicore potentials, which we tried afterwards, its median miss was 18%. We found none at In or H, or in a film.", "series": "Quadrupole couplings: pairs of H in oxygen vacancies in amorphous In–Ga–Zn oxide (In:Ga:Zn = 2:1:2)", "cell": {"name": "cell 5, site 157", "atoms_with_no_defect": "In28 Ga14 Zn28 O91", "side_Å": 12.76, "film's_density_g/cm³": 6.03}, "charge": "0", "hydrogen_is": "two H on metals", "metals_about_the_vacant_site_in_the_perfect_film": "InGaZn", "atoms_within_4_Å_of_the_defect_or_described_below,_by_their_numbers_in_this_cell,_xyz_in_Å": "the vacant site: 0.51 1.97 -0.24; H 160: 0.00 0.00 0.00; H 161: 0.63 2.30 -0.34; Ga 32: -0.07 2.45 -1.80; Zn 47: 1.55 3.67 0.35; In 12: 1.82 0.30 0.13; In 13: -1.70 -0.72 0.78; O 74: -1.57 -1.24 -1.46; Ga 35: 0.00 -0.71 -2.45; O 138: 1.57 -0.08 2.14; O 103: 1.69 0.11 -2.05; O 137: -1.26 3.81 -1.51; O 98: -1.05 0.62 2.43; O 106: 2.69 4.24 -1.01; O 78: 1.80 3.20 2.18; O 97: 1.02 2.94 -3.19; O 151: -0.93 1.06 -2.67; O 112: -0.85 -2.71 0.92; O 102: 0.22 5.13 0.70; O 76: -2.78 1.24 0.45; Zn 42: -1.70 4.52 0.27; O 107: 3.68 1.17 0.21; O 135: 3.01 -1.57 0.22; O 105: 0.87 -2.48 -2.25; In 9: 1.04 1.54 3.23; In 0: -0.93 -3.26 -1.12; Zn 45: -2.77 0.10 -2.45; Ga 39: -2.38 1.92 2.13; Zn 51: 2.22 1.24 -3.65; In 18: 2.55 -1.86 2.38; In 1: 2.33 4.60 -3.11", "nuclei": [{"nucleus": "²H of atom 160", "is": "an H on metal", "neighbours_(and_how_many_O_each_metal_has)": "In at 1.85 Å (4 O), In at 2.00 Å (5 O); nearest O at 2.48 and 2.65 Å", "C_Q_MHz": {"r²SCAN": 0.06, "LAK": 0.063, "HSE06": 0.062}, "η": {"r²SCAN": 0.14, "LAK": 0.15, "HSE06": 0.13}}, {"nucleus": "²H of atom 161", "is": "an H on metal", "neighbours_(and_how_many_O_each_metal_has)": "Ga at 1.63 Å (3 O), Zn at 1.78 Å (3 O), In at 2.37 Å (4 O); nearest O at 2.69 and 2.90 Å", "C_Q_MHz": {"r²SCAN": 0.061, "LAK": 0.063, "HSE06": 0.063}, "η": {"r²SCAN": 0.5, "LAK": 0.51, "HSE06": 0.5}}, {"nucleus": "¹⁷O of atom 103", "is": "the most changed O within 4 Å", "neighbours_(and_how_many_O_each_metal_has)": "Ga at 1.92 Å (5 O), Zn at 2.03 Å (4 O), In at 2.19 Å (4 O), In at 2.27 Å (6 O)", "from_the_defect_Å": 2.66, "in_the_perfect_film": "Ga at 1.87 Å (4 O), Zn at 2.04 Å (4 O), In at 2.14 Å (5 O), In at 2.38 Å (6 O)", "moved_from_there_Å": 0.17, "in_the_perfect_film_in_r²SCAN": {"C_Q_MHz": 3.57, "η": 0.48}, "C_Q_MHz": {"r²SCAN": 2.23, "LAK": 2.14, "HSE06": 2.25}, "η": {"r²SCAN": 0.81, "LAK": 0.84, "HSE06": 0.86}}, {"nucleus": "¹¹⁵In of atom 12", "is": "the nearest metal to an H on metal", "neighbours": "O at 2.06, 2.06, 2.19 and 2.22 Å; H at 1.85 and 2.37 Å; nearest metal In at 3.12 Å", "from_the_defect_Å": 1.85, "in_the_perfect_film": "O at 2.04, 2.04, 2.10, 2.14 and 2.29 Å; nearest metal Zn at 3.17 Å", "moved_from_there_Å": 0.28, "in_the_perfect_film_in_r²SCAN": {"C_Q_MHz": 191, "η": 0.32}, "C_Q_MHz": {"r²SCAN": 388, "LAK": 386, "HSE06": 407}, "η": {"r²SCAN": 0.48, "LAK": 0.48, "HSE06": 0.47}}, {"nucleus": "⁷¹Ga of atom 32", "is": "the nearest metal to an H on metal", "neighbours": "O at 1.82, 1.83 and 1.86 Å; H at 1.63 Å; nearest metal Zn at 2.96 Å", "from_the_defect_Å": 1.63, "in_the_perfect_film": "O at 1.80, 1.83, 1.83 and 1.90 Å; nearest metal Zn at 2.95 Å", "moved_from_there_Å": 0.08, "in_the_perfect_film_in_r²SCAN": {"C_Q_MHz": -18.4, "η": 0.85}, "C_Q_MHz": {"r²SCAN": -9.8, "LAK": -9.7, "HSE06": -10.2}, "η": {"r²SCAN": 0.66, "LAK": 0.67, "HSE06": 0.67}}], "other_atoms_within_4_Å": {"columns": "the atom (and its neighbours), its distance from the defect in Å, C_Q in MHz in the perfect film in r²SCAN, the same here in r²SCAN, LAK and HSE06, and η here in r²SCAN", "rows": ["Zn 47 (3 O and 1 H, was 4 O) 1.78 -18.3 -29.4 -29.6 -30.7 0.69", "In 13 (5 O and 1 H, was 5 O) 2.00 -142 161 157 168 0.42", "O 74 (In2GaZn, was In2Ga) 2.48 4.68 2.96 2.79 3.09 0.28", "Ga 35 (5 O, was 4 O) 2.55 -14.7 4.6 4.7 4.7 0.89", "O 138 (In3) 2.66 4.54 6.06 5.62 6.29 0.49", "O 137 (Ga2Zn) 2.69 3.26 3.01 2.70 3.21 0.42", "O 98 (In3Ga) 2.72 2.96 2.59 2.51 2.67 0.18", "O 106 (InGaZn) 2.90 4.42 4.49 4.14 4.73 0.22", "O 78 (In2Zn) 2.92 5.27 5.67 5.25 5.94 0.42", "O 97 (In2GaZn, was In2Ga) 2.94 4.85 -2.99 -2.80 -3.17 0.42", "O 151 (InGa2Zn) 2.97 1.27 -2.44 -2.31 -2.50 0.70", "O 112 (In2Zn) 2.99 5.43 5.62 5.17 5.93 0.01", "O 102 (GaZn3) 3.04 3.04 2.95 2.80 3.04 0.72", "O 76 (In2Ga) 3.08 4.59 4.36 4.04 4.57 0.17", "Zn 42 (4 O) 3.27 -20.2 -20.1 -20.4 -21.1 0.57", "O 107 (In2Zn) 3.30 2.28 2.98 2.78 3.07 0.83", "O 135 (In4) 3.40 -2.82 -2.53 -2.33 -2.67 0.89", "O 105 (In3Ga, was In4) 3.46 -2.60 3.04 2.83 3.21 0.76", "In 9 (5 O) 3.54 -226 -282 -279 -297 0.43", "In 0 (6 O, was 5 O) 3.57 247 196 195 206 0.50", "Zn 45 (4 O) 3.70 20.5 20.1 20.5 20.7 0.57", "Ga 39 (4 O) 3.73 27.0 25.1 25.0 25.9 0.07", "Zn 51 (4 O) 3.82 21.4 -21.7 -22.1 -22.8 0.91", "In 18 (5 O) 3.95 273 303 300 318 0.49", "In 1 (5 O) 3.98 172 213 211 225 0.14"]}, "run_times": ["r²SCAN ground state, with core levels and field gradients, in VASP, 2 runs (161 to 162 atoms): 564 to 574 s each on 16 vCPUs (AMD EPYC).", "LAK ground state, with core levels and field gradients, in VASP (162 atoms): 466 s on 16 vCPUs (AMD EPYC).", "HSE06 ground state, with core levels and field gradients, in VASP (162 atoms): 2,983 s on 16 vCPUs (Intel Xeon)."]}